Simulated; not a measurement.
{"formula": "YbFe6Ge6", "space_group": "P6/mmm", "property": "plasma frequency and Fermi velocity", "method": {"name": "r²SCAN", "program": "The DFT code and BoltzTraP2 26.3.1", "known_error": "In our tests on 28 metals, its plasma frequencies missed the measured ones by 13% in the median and were mostly too high, most of all in the magnets Fe and FeSn, at 1.7 and 2.6 times the measured."}, "notes": ["BoltzTraP2 interpolated the bands from 105 irreducible k-points. The sums over the Fermi surface are at 300 K, without spin–orbit coupling. The plasma frequency is Drude's, unscreened. All electrons are taken to have one mean free path λ, which isn't calculated. Correlations that make electrons heavier are left out.", "These are the figures of the magnetic order that is given, and can change much with that order.", "The remaining notes are on the crystal's structure and ground state.", "r²SCAN binds trivalent Yb too weakly, by about 0.6 eV for each Yb atom beyond its usual error, and divalent YbCl₂ by 0.4, in our tests against measurement. It also puts Yb's filled 4f levels too high, which narrows the gap of a compound of divalent Yb or closes it.", "r²SCAN can give a metal moments that are too large, or that the real one lacks, and can choose the wrong order."], "values": {"plasma_frequency_eV": 1.63, "rms_fermi_velocity_1e5_m_per_s": 2.41, "resistivity_times_mean_free_path_1e-16_ohm_m2": 46.0, "lowest_plasma_frequency_eV": 1.52, "highest_plasma_frequency_eV": 1.68, "resistivity_times_mean_free_path_along_best_axis_1e-16_ohm_m2": 45.0, "resistivity_times_mean_free_path_along_worst_axis_1e-16_ohm_m2": 48.2}, "structure": {"cell": {"a": 5.109, "c": 8.147}, "sites": [["Yb", "1a", 0, 0, 0], ["Fe", "6i", 0.5, 0, 0.2502], ["Ge", "2c", "1/3", "2/3", 0], ["Ge", "2d", "1/3", "2/3", 0.5], ["Ge", "2e", 0, 0, 0.3455]], "relaxed_in": "r²SCAN", "starting_structure": "a calculated one from the Materials Project"}, "ground_state": {"method": "r²SCAN", "program": "dft", "energy_above_hull_meV_per_atom": 0, "magnetic_order": "antiferromagnetic"}, "notes_on_the_results": {"notes": ["The plasma frequency is 1.68 eV in the ab plane and 1.52 along c, with a root mean square of 1.63. On their own k-mesh, these sums have 0.25 states per eV and atom at the Fermi level.", "The resistivity times λ is 45.0 × 10⁻¹⁶ Ω m² in the ab plane and 48.2 along c, with a harmonic mean of 46.0.", "The remaining notes are on the crystal's structure and ground state.", "Spin–orbit coupling takes the ground state's density of states at the Fermi level from 0.26 to 0.33 per eV per atom."]}, "run_times": {"this_property": ["r²SCAN single point with band energies, 3 runs (13 atoms, 600 k-points, spin-polarised): from 2.3 min (bands at 48 k-points) to 4.8 min (bands at 320 k-points) on 16 vCPUs (AMD EPYC), summing to 9.8 min.", "BoltzTraP2, band interpolation and Boltzmann transport, 2 runs (13 atoms): 7 s (20 bands, 48 irreducible k-points) and 8 s (22 bands, 105 irreducible k-points) on 4 vCPUs (AMD EPYC).", "Together these used 2.6 vCPU-hours."]}}